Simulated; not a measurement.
{"host": "amorphous Ti₃₇Al₂₇C₃₆", "what": "The cells of an amorphous conductor, as hosts for diffusing guests.", "lab_check": "Only four hosts' densities were compared with measured ones, and with no pass mark. The main method's was 3% under that of Ta–Si–N (from Pokela et al.'s atomic density, 1991), 7% over that of Ni–P (Ogi et al., 2002), 0.2% under that of CuZr (as quoted in arXiv:2508.11989), and 3% under that of Pd₄Si (as quoted by Rodríguez et al., 2022).", "method": "Plane-wave PAW r²SCAN, with a Gaussian smearing of 0.1 eV. The lattices and values are on a shifted 2×2×2 mesh, and the atoms were last relaxed at the one k-point (¼, ¼, ¼). PBEsol's and RPBE's densities only scale those cells to the same pressure. The states at the Fermi level are a mean over 0.5 eV, of both spins. Neighbours lie within 0.45 Å of the sum of the two covalent radii.", "cells": "3 periodic cells with no surface, chosen from four or five for a low energy and no strong Bragg peak, though so small a cell can be partly ordered or demixed. Learned potentials quenched them from the melt (NEP89, under 1 GPa, at about 8 and 10 K/ps; PET-MAD-S 1.6 at about 200 K/ps). The learned PET-MAD-S 1.6 annealed each briefly and kept whichever of 550 or more local disturbances, swaps of unlike atoms among them, lowered it, and r²SCAN relaxed it to about zero stress. Such a glass can still settle further, and a deposited film can be more porous, less pure or crystalline.", "atoms_in_a_cell": {"Al": 30, "C": 40, "Ti": 40}, "in_r²SCAN_without_spin": {"density_g_cm3": 3.9, "one_cell's_rough_bulk_modulus_GPa": 140, "states_at_the_Fermi_level_per_eV_and_atom": 0.38}, "density_g_cm3": {"r²SCAN": 3.9, "PBEsol": 3.96, "RPBE": 3.79}, "neighbours_in_r²SCAN": {"Al around Al": {"count": 2.96, "mean_Å": 2.71}, "C around Al": {"count": 1.47, "mean_Å": 2.06}, "Ti around Al": {"count": 4.7, "mean_Å": 2.89}, "Al around C": {"count": 1.1, "mean_Å": 2.06}, "C around C": {"count": 0.45, "mean_Å": 1.45}, "Ti around C": {"count": 4.58, "mean_Å": 2.21}, "Al around Ti": {"count": 3.52, "mean_Å": 2.89}, "C around Ti": {"count": 4.58, "mean_Å": 2.21}, "Ti around Ti": {"count": 7.28, "mean_Å": 3.1}}, "cells_in_r²SCAN_Å": [{"lattice": [[11.287, 0.076, -0.108], [0.075, 11.113, 0.064], [-0.104, 0.065, 10.866]], "atoms": "Al 3.19 3.04 4.62; Al 11.20 11.00 10.03; Al 1.35 8.66 8.36; Al 7.57 7.74 8.20; Al 7.61 8.42 1.60; Al 4.07 2.99 8.07; Al 2.96 5.39 7.15; Al 11.19 0.47 7.35; Al 5.08 1.72 3.05; Al 3.37 0.60 1.11; Al 10.65 7.50 3.88; Al 0.82 2.76 2.91; Al 9.68 6.42 6.02; Al 1.38 2.73 8.10; Al 7.17 2.63 6.91; Al 8.02 3.22 2.30; Al 3.46 6.60 0.62; Al 7.34 2.88 10.00; Al 5.97 0.98 8.77; Al 5.92 10.24 4.16; Al 5.36 5.19 8.90; Al 9.06 1.32 8.63; Al 5.22 4.05 5.85; Al 10.37 3.36 9.29; Al 0.76 1.70 5.41; Al 8.62 0.14 6.41; Al 1.15 4.77 5.06; Al 0.18 5.14 7.90; Al 8.67 6.03 2.16; Al 3.17 3.13 2.06; C 2.00 9.38 5.03; C 11.00 9.22 2.93; C 5.65 8.26 8.40; C 1.60 0.38 0.04; C 8.64 3.06 4.46; C 2.66 1.49 5.82; C 10.73 4.77 6.00; C 7.16 6.06 9.55; C 10.52 8.23 5.87; C 0.69 0.77 3.69; C 1.24 6.55 4.11; C 8.94 6.38 4.09; C 4.63 0.75 10.38; C 4.02 8.34 10.86; C 1.15 4.69 0.24; C 2.92 1.48 7.23; C 9.02 10.81 4.60; C 2.95 9.75 8.80; C 10.05 10.59 0.71; C 4.69 4.99 0.01; C 6.72 6.58 1.69; C 5.73 5.50 4.58; C 2.72 10.09 2.12; C 1.64 6.49 8.37; C 4.48 10.49 5.66; C 7.70 0.90 10.00; C 3.61 7.12 6.34; C 3.60 6.18 2.52; C 1.42 7.48 1.14; C 8.14 9.57 7.44; C 10.24 2.92 2.03; C 6.25 8.49 5.31; C 8.06 1.14 2.24; C 10.14 8.31 9.81; C 7.87 6.34 6.77; C 4.00 7.49 3.12; C 6.53 9.55 0.38; C 0.10 8.89 9.80; C 2.74 2.83 9.67; C 10.07 5.40 9.32; Ti 2.75 11.11 4.06; Ti 7.47 1.33 4.23; Ti 4.57 9.12 1.87; Ti 8.35 8.71 5.40; Ti 2.77 0.73 9.28; Ti 9.97 1.52 3.61; Ti 8.92 6.83 10.35; Ti 1.82 8.42 3.05; Ti 10.11 4.41 3.85; Ti 8.22 4.94 8.26; Ti 5.96 7.63 10.49; Ti 4.53 2.88 10.72; Ti 5.29 4.92 2.53; Ti 7.66 4.95 5.10; Ti 9.34 1.39 0.66; Ti 6.46 0.45 0.75; Ti 2.19 9.22 0.10; Ti 10.11 9.12 7.74; Ti 10.74 8.58 0.99; Ti 8.35 9.91 10.21; Ti 0.67 10.90 2.00; Ti 2.64 4.82 9.73; Ti 0.52 6.63 10.21; Ti 3.68 7.76 8.39; Ti 4.86 9.89 9.77; Ti 1.45 7.62 5.94; Ti 10.36 4.48 0.73; Ti 4.81 1.27 6.03; Ti 9.86 2.91 6.38; Ti 1.39 2.56 0.17; Ti 11.16 10.11 4.77; Ti 4.04 8.59 4.98; Ti 2.68 10.51 6.78; Ti 1.43 5.72 2.17; Ti 6.31 7.28 3.66; Ti 6.80 4.98 0.38; Ti 3.51 5.95 4.55; Ti 5.74 6.78 6.45; Ti 9.09 10.32 2.61; Ti 6.06 9.72 6.97"}, {"lattice": [[11.255, -0.242, 0.053], [-0.242, 11.319, 0.22], [0.052, 0.227, 10.765]], "atoms": "Al 6.19 2.27 6.67; Al 3.68 5.69 3.50; Al 10.73 7.80 3.47; Al 10.99 5.04 3.61; Al 2.14 3.90 9.91; Al 11.15 4.72 6.35; Al 1.48 6.83 2.11; Al 1.93 4.12 4.83; Al 4.16 2.09 8.92; Al 1.62 6.70 9.97; Al 1.52 7.06 5.16; Al 6.37 6.52 10.19; Al 4.82 8.04 3.51; Al 4.05 6.51 8.86; Al 1.70 9.87 4.08; Al 2.14 8.67 7.15; Al 4.67 4.29 10.76; Al 1.40 10.94 1.40; Al 3.24 1.74 0.86; Al 4.36 4.26 7.32; Al 9.39 6.39 5.85; Al 2.02 5.62 7.52; Al 10.97 4.40 9.02; Al 1.97 9.42 9.88; Al 11.10 5.01 0.89; Al 3.40 10.81 8.08; Al 3.91 6.45 0.82; Al 2.03 4.08 1.89; Al 3.03 8.82 1.59; Al 10.85 9.03 5.92; C 5.86 10.54 1.78; C 8.10 2.24 10.74; C 3.19 0.16 4.50; C 1.56 2.24 5.31; C 10.91 1.33 3.07; C 7.88 4.66 8.51; C 6.11 9.88 10.00; C 8.51 10.45 8.26; C 0.11 0.90 7.68; C 9.01 4.08 9.03; C 6.31 3.40 3.14; C 2.85 1.30 7.60; C 8.33 10.83 4.50; C 7.84 1.86 7.71; C 5.72 1.27 9.89; C 9.37 6.01 0.57; C 9.37 6.35 3.83; C 8.78 9.75 5.33; C 0.38 10.46 10.55; C 7.50 3.38 2.34; C 0.11 0.71 1.99; C 6.28 7.81 6.39; C 7.70 5.15 5.72; C 8.58 2.33 4.84; C 5.33 8.25 5.40; C 0.48 2.83 9.46; C 7.93 5.77 0.54; C 6.05 0.32 6.13; C 8.80 8.98 1.08; C 10.62 1.38 6.80; C 3.88 4.27 5.00; C 9.88 8.17 9.06; C 9.24 1.58 0.56; C 6.63 0.38 2.23; C 5.19 10.54 7.14; C 7.31 7.53 8.74; C 3.99 1.22 3.92; C 6.63 7.65 2.73; C 9.63 9.05 2.26; C 8.78 11.06 9.54; Ti 6.32 1.32 4.19; Ti 4.25 6.65 6.02; Ti -0.02 2.46 0.78; Ti 9.88 10.76 0.75; Ti 8.49 7.12 2.09; Ti 10.60 7.91 0.22; Ti 6.75 5.92 7.41; Ti 1.78 1.44 3.39; Ti 8.57 3.58 6.76; Ti 5.61 8.66 8.29; Ti 3.96 9.84 5.62; Ti 6.80 0.04 8.27; Ti 3.59 2.10 5.76; Ti 4.10 10.98 2.83; Ti 4.23 3.08 3.09; Ti 11.13 7.17 7.83; Ti 7.40 0.01 0.14; Ti 8.46 4.27 3.97; Ti 8.75 0.64 6.16; Ti 1.55 0.26 6.15; Ti 7.09 6.92 4.67; Ti 8.92 6.32 9.31; Ti 8.71 3.82 0.78; Ti 5.89 4.34 5.01; Ti 1.53 0.96 9.28; Ti 9.67 1.79 9.04; Ti 8.78 1.36 2.92; Ti 4.41 10.99 10.71; Ti 8.45 8.63 7.26; Ti 6.18 2.19 1.21; Ti 10.76 2.34 4.88; Ti 5.75 8.63 1.08; Ti 8.05 9.12 9.94; Ti 1.14 2.79 7.34; Ti 10.58 10.11 8.76; Ti 7.54 9.77 2.85; Ti 6.28 5.41 2.01; Ti 10.30 10.48 3.74; Ti 6.63 9.87 5.61; Ti 6.94 2.85 9.23"}, {"lattice": [[11.366, -0.095, 0.051], [-0.093, 10.828, -0.13], [0.049, -0.13, 11.051]], "atoms": "Al 0.76 7.52 6.93; Al 5.59 1.52 7.29; Al 2.18 1.68 2.90; Al 2.72 7.56 -0.04; Al 8.43 9.06 0.09; Al 2.33 10.41 -0.05; Al 2.19 2.34 0.53; Al 2.12 1.17 9.18; Al 6.53 0.86 0.25; Al 0.49 8.51 4.07; Al 8.76 1.39 1.52; Al 5.16 5.74 10.95; Al 0.34 10.01 7.45; Al 2.75 4.62 10.78; Al 5.31 8.15 9.65; Al 9.63 6.66 0.32; Al 9.04 6.00 3.18; Al 4.59 10.64 9.40; Al 11.03 0.06 10.08; Al 9.31 2.01 9.36; Al 9.38 3.88 0.36; Al 2.57 8.84 8.63; Al 0.12 8.78 -0.06; Al 1.98 4.57 2.59; Al 9.12 0.40 7.35; Al 8.64 3.41 3.31; Al 6.40 2.18 3.15; Al 4.79 8.90 1.08; Al 7.55 6.67 9.97; Al 7.48 10.04 9.04; C 10.61 4.42 5.31; C 5.47 2.28 1.24; C 4.43 4.45 9.51; C 4.70 6.50 4.38; C 5.01 7.72 5.19; C 4.00 1.43 8.52; C 5.09 3.39 4.22; C 2.04 5.98 6.08; C 0.21 8.91 2.00; C 8.03 3.52 9.91; C 8.54 9.99 3.80; C 2.95 10.73 3.46; C 5.65 6.91 8.15; C 10.11 7.30 4.39; C 5.91 8.28 2.64; C 3.27 5.64 6.67; C 8.35 9.23 7.38; C 5.55 5.25 1.73; C 8.01 1.61 6.21; C 2.16 1.75 5.81; C 1.78 4.72 8.93; C 2.02 3.11 6.24; C 10.78 6.31 7.89; C 7.37 5.70 5.64; C 9.14 10.57 2.56; C 5.03 -0.07 6.06; C 10.74 0.10 6.21; C 10.39 4.36 3.77; C 7.46 8.99 6.22; C 0.05 4.91 2.80; C 0.25 1.48 3.34; C 10.76 4.95 10.69; C 10.27 1.79 0.18; C 2.52 9.70 4.42; C 8.07 2.19 4.84; C 6.80 2.88 9.97; C 7.85 4.92 6.88; C 1.92 7.13 3.25; C 5.79 0.38 3.47; C 10.56 3.18 8.18; Ti 9.75 0.96 4.43; Ti 4.28 3.54 2.22; Ti 3.37 4.48 4.95; Ti 6.85 3.78 0.97; Ti 3.61 6.19 8.64; Ti 4.27 1.47 4.67; Ti 9.83 8.13 8.63; Ti 6.99 10.00 2.34; Ti 9.57 9.10 5.58; Ti 6.39 4.54 8.72; Ti 3.20 0.12 6.95; Ti 0.62 6.28 9.58; Ti 3.24 3.46 7.93; Ti 9.35 3.22 6.52; Ti 7.58 7.15 7.38; Ti 11.11 2.86 2.03; Ti 9.39 4.95 8.76; Ti 11.16 0.00 1.88; Ti 9.60 6.07 6.06; Ti 0.67 5.99 4.52; Ti 0.70 3.14 4.60; Ti 6.62 3.43 5.73; Ti 7.00 7.00 1.59; Ti 6.21 5.10 3.69; Ti 3.98 6.58 2.45; Ti 5.30 5.99 6.35; Ti 0.58 4.67 7.13; Ti 0.43 1.80 7.15; Ti 4.85 2.53 10.22; Ti 2.29 9.07 2.26; Ti 6.99 0.08 5.22; Ti 1.06 0.24 4.85; Ti 7.07 7.73 4.56; Ti 2.94 7.61 5.01; Ti 4.66 9.52 4.00; Ti 4.34 0.62 1.88; Ti 9.62 8.50 2.65; Ti 0.64 6.74 1.71; Ti 0.41 3.41 9.81; Ti 5.42 8.90 6.82"}], "run_times": ["r²SCAN relaxations of a host's cell, and its pressures in PBEsol and RPBE, in the DFT code (110 atoms): 288 s on 16 vCPUs (AMD EPYC).", "r²SCAN relaxations of a host's cell, and its pressures in PBEsol and RPBE, in the DFT code, 2 runs (110 atoms): 33 to 47 s each on one H100.", "r²SCAN relaxations of a host's cell, and its pressures in PBEsol and RPBE, in the DFT code (110 atoms): 47 s on one H200.", "a search for open vacancies on the learned potential PET-MAD-S 1.6, 3 runs (110 atoms): 990 to 1,995 s each on 8 vCPUs (AMD EPYC).", "searches for lower electronic states, and single points in r²SCAN, PBEsol and RPBE, in the DFT code, 3 runs (110 atoms): 23 to 27 s each on one H200.", "r²SCAN relaxations at two volumes in the DFT code (110 atoms): 19 s on one H200."]}